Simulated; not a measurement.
{"formula": "CaLaSb", "space_group": "I4/mmm", "property": "relaxed structure and formation energy", "method": {"name": "r²SCAN+rVV10", "program": "dft", "known_error": "On compounds with a large volume per atom in our tests, it missed measured formation enthalpies by 0.06 eV per atom and volumes by 1.7% on average. Its competing phases and elements may have used one too. Put on one zero, their energies agreed within 0.13 meV per atom in nine of ten, but about one magnetic run in fifty ended in another state."}, "notes": ["A learned potential took the relaxation's first steps, and DFT finished it. No distortion of lower symmetry was looked for, except any that an order of spins or orbitals brings, so the crystal may be unstable against one.", "The values with spin–orbit coupling rest on a further run, with no atom moved and the spins started along c. All the others leave it out.", "The hull is built from a list of measured and predicted phases of these elements, in the same method. Most of those were relaxed by a learned potential and then loosely by DFT, which in a few left the potential's cell as it was.", "The states at the Fermi level are averaged over about 0.1 eV.", "The formation energy is relative to fcc Ca, double hcp La and rhombohedral Sb.", "Our list of phases has no other structure of this formula, so none was compared."], "caution": "Some of these results are doubtful; see the notes after them.", "structure": {"cell": {"a": 4.684, "c": 17.377}, "sites": [["Ca", "4c", 0, 0.5, 0], ["La", "4e", 0, 0, 0.1785], ["Sb", "4e", 0, 0, 0.3678]], "relaxed_in": "r²SCAN+rVV10", "before_relaxation": {"source": "a calculated one, made by putting other elements into a structure from the Materials Project or the Crystallography Open Database and relaxing it with the learned potential PET-OMat", "space_group": "I4/mmm", "cell": {"a": 4.718, "c": 17.444}, "sites": [["Ca", "4c", 0, 0.5, 0], ["La", "4e", 0, 0, 0.177], ["Sb", "4e", 0, 0, 0.3663]]}}, "values": {"formation_energy_eV_per_atom": -1.082, "energy_above_hull_meV_per_atom": 0, "cohesive_energy_eV_per_atom": 4.16, "band_gap_eV": 0.0, "states_at_fermi_level_per_eV_per_atom": 0.46, "unenhanced_sommerfeld_coefficient_mJ_per_K2_per_mol_of_atoms": 1.08, "density_g_per_cm3": 5.24, "volume_Å3_per_atom": 31.78, "magnetic_order": "antiferromagnetic", "kind_of_order_is_decided_in_this_method": true, "net_moment_μB_per_formula_unit": 0.0, "formation_energy_with_spin_orbit_eV_per_atom": -1.074, "band_gap_with_spin_orbit_eV": 0.0, "states_at_fermi_level_with_spin_orbit_per_eV_per_atom": 0.52, "dimensions_of_bonding": 3, "is_polar": false, "nearest_neighbours_Å": {"Ca–Sb": 3.28, "La–Sb": 3.29}, "neighbours": {"Ca": "4 Sb at 3.28 Å, 4 Ca at 3.31 Å and 4 La at 3.89 Å", "La": "5 Sb (1 at 3.29 and 4 at 3.41 Å), 4 Ca at 3.89 Å and 4 La at 4.14 Å", "Sb": "4 Ca at 3.28 Å and 5 La (1 at 3.29 and 4 at 3.41 Å)"}, "lowest_mixture_of_other_formulas": [{"formula": "Ca2Sb", "space_group": "I4/mmm", "share_of_atoms": 0.5, "formation_energy_eV_per_atom": -1.066, "structure_is_from": "the Materials Project"}, {"formula": "La2Sb", "space_group": "I4/mmm", "share_of_atoms": 0.5, "formation_energy_eV_per_atom": -1.091, "structure_is_from": "the Materials Project"}], "energy_above_that_mixture_meV_per_atom": -4}, "notes_on_the_results": {"notes": ["The relaxed crystal is itself among the listed phases, one from Alexandria.", "Only some starts reach its moments, and DFT often gives such a metal moments that the real one lacks, so this one's may not be real."]}, "run_times": {"relaxation_and_ground_state": ["r²SCAN+rVV10 single point, 11 runs: from 8 s (6 atoms, 200 k-points, light settings) to 70 s (6 atoms, 512 k-points, spin-polarised) on 4 vCPUs (AMD EPYC), summing to 4.1 min.", "r²SCAN+rVV10 single point, 2 runs (12 atoms, 100 k-points, spin-polarised, light settings): 13 to 15 s each on 16 vCPUs (AMD EPYC).", "r²SCAN+rVV10 relaxation, 2 runs (6 atoms, 243 k-points, 5 steps): 7 s and 32 s (spin-polarised) on 16 vCPUs (AMD EPYC).", "r²SCAN+rVV10 single point with band energies (6 atoms, 512 k-points, bands at 127 k-points, spin-polarised): 36 s on 16 vCPUs (AMD EPYC).", "r²SCAN+rVV10 single point with density of states (6 atoms, 147 k-points, 1,176-point k-mesh for the density of states, spin-polarised): 16 s on 16 vCPUs (AMD EPYC).", "r²SCAN+rVV10+SOC single point with density of states (6 atoms, 147 k-points, 1,176-point k-mesh for the density of states): 3.0 min on 16 vCPUs (AMD EPYC).", "Together these used 96 vCPU-minutes."]}}